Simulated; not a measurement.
{"formula": "CeAcPa2O8", "space_group": "I-4m2", "property": "electric field gradients and quadrupole couplings", "method": {"name": "r²SCAN", "program": "dft", "known_error": "In our tests on 74 crystals, none a known magnet or with a U, 83 quadrupole couplings lay typically 10% from the measured ones, but small ones can be far off, and in four salts with nearly degenerate d orbitals Fe's Mössbauer splittings were mostly 1.6 to 3 times too large."}, "notes": ["The gradients are for atoms at rest. Vzz is the tensor's principal value of largest size. A coupling is the size of eQVzz/h, for the isotope's tabulated quadrupole moment Q (Stone, IAEA, INDC(NDS)-0833, 2021). A site's number counts its element's sites in the structure's order.", "Spin–orbit coupling is left out, which can move the gradients at and beside Ce and Pa. In our tests it moved some heavy elements' by next to nothing, and Bi's in Bi₂Se₃ by over half.", "We haven't compared a gradient at Ac with measurement, so the known error doesn't cover it.", "The remaining notes are on the crystal's structure and ground state.", "Few compounds of Pa have been made, so a missing competing phase is likelier than usual.", "r²SCAN leaves the 4f electron of trivalent Ce at the Fermi level, which can make an insulator a metal. A partly filled 4f shell has several states in r²SCAN, and a calculation can end in one that is up to 0.1 eV per atom above the lowest.", "Beside the open 4f shell of trivalent Ce, Eu or Yb, the gap in r²SCAN usually opens at the 4f levels, and was 4 to 8 times too narrow in our tests on five oxides.", "r²SCAN can choose the wrong magnetic order, or give one to a crystal that really has none."], "caution": "Some of these results are doubtful; see the notes after them.", "values": {"sites": {"Ce": {"Vzz_1e21_V_per_m2": null}, "Ac": {"Vzz_1e21_V_per_m2": 12.5, "asymmetry": 0.17}, "Pa1": {"Vzz_1e21_V_per_m2": null}, "Pa2": {"Vzz_1e21_V_per_m2": null}, "O": {"Vzz_1e21_V_per_m2": 1.74, "asymmetry": 0.8, "isotope": "17O", "quadrupole_coupling_size_MHz": 1.08, "highest_NQR_line_MHz": 0.295}}}, "structure": {"cell": {"a": 5.593, "c": 10.941}, "sites": [["Ce", "2a", 0, 0, 0], ["Ac", "2c", 0, 0.5, 0.25], ["Pa", "2b", 0, 0, 0.5], ["Pa", "2d", 0, 0.5, 0.75], ["O", "16j", 0.225, 0.2553, 0.6228]], "relaxed_in": "r²SCAN", "starting_structure": "a calculated one from the Alexandria database"}, "ground_state": {"method": "r²SCAN", "program": "dft", "energy_above_hull_meV_per_atom": 48, "magnetic_order": "ferromagnetic"}, "notes_on_the_results": {"notes": ["In 10²¹ V/m², Vzz comes out as +5.05 (asymmetry 0.71) at Ce, −12.6 (asymmetry 0.81) at Pa1 and −16.1 (asymmetry 0.96) at Pa2. That isn't given as a value, since the f shell may be partly filled, and this calculation can't be relied on for which of its orbitals are filled.", "By Löwdin's projections, O's p orbital along the axis of Vzz holds 1.57 electrons, and the two across it 1.62 each on average. These counts move charge from anions to cations, so they compare only between sites with like neighbours, and to about 0.03 electron. In our tests an imbalance of under 0.2 electron followed the gradient poorly.", "The gradients are those of the magnetic state, whose order, uneven filling of the orbitals or slight distortion can give a site a gradient or an asymmetry that the structure's symmetry forbids. Where it makes a site's atoms differ, the largest is given. Vzz runs from ±1.65 to 1.74 at O. An NQR line leaves out the hyperfine field of that order, which would split it.", "Where the asymmetry is near 1, Vzz's sign and axis say little.", "The remaining notes are on the crystal's structure and ground state.", "A distortion to a lower symmetry strains the crystal by up to 0.5% and shifts atoms by up to 0.04 Å, which is averaged out in the structure that is given."]}, "run_times": {"this_property": ["r²SCAN single point with electric field gradients (12 atoms, 245 k-points, spin-polarised): 86 s on 4 vCPUs (AMD EPYC).", "r²SCAN single point (12 atoms, 245 k-points, spin-polarised): 1.7 min on 4 vCPUs (AMD EPYC).", "Together these used 13 vCPU-minutes."]}}